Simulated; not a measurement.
{"subject": "Diffusion of one Cl adatom on Rh(110)", "series": ["Adatoms on Rh(110), in which the adatom changes", "Cl adatoms on metals' fcc (110) faces, in which the substrate's metal changes"], "substrate": "The cell has Rh₈₄ and one adatom, in 10.69 × 11.34 Å at 90°, and is 23.5 Å high. It was cut from the fcc crystal (a = 3.780 Å in PBEsol), with close-packed rows along x, and its lowest 36 atoms are held. The clean slab was relaxed in each semilocal method, also from one random shake, which found nothing lower by over 0.02 eV. No other reconstruction was tried, whatever the real face does.", "method": {"PBEsol": "Plane-wave PAW in the DFT code, with a cutoff of 420 eV (the middle of a smooth one), 3 × 3 k-points centred on Γ, Gaussian smearing of 0.15 eV extrapolated to zero, and a dipole correction. Sites and saddles were run without spin, unless a test of each found a lower magnetic state. Each site and saddle is converged to 0.03 eV/Å on DFT's own forces, and each saddle's DFT curvature along its path is negative or nearly zero, unless a doubt says otherwise. Forces had an SCF tolerance of 1e-6 eV an atom, which is looser than the default. Each energy had the default, and the program's search for lower electronic states. In a magnetic slab that search keeps the order of the slab's moments.", "r²SCAN+rVV10": "Converged in the same way at its own lattice constant (+0.2%), with a cutoff of 450 eV. Its points began at PBEsol's, and it had no search of its own for other sites or paths.", "RPBE": "Converged in the same way at its own lattice constant (+1.9%), with a cutoff of 420 eV. PBEsol's points didn't give its barriers, so it had a search of its own, from those paths.", "search": "The learned potential PET-MAD-S v1.6.0 and then PET-OMAD-S v1.0.0, corrected to this case's 15 PBEsol points, proposed the structures. From 7 unlike places it found 2 sites and traced 3 paths between sites. Exchange with the surface's atoms isn't covered. Every energy here is DFT's, but which sites a saddle joins, and the stability of each point in other directions, rest on that corrected potential.", "left_out": "The energies have no zero-point or thermal part, and no spin–orbit coupling. The cell is neutral, and the surface has no defects but those named."}, "known_errors": ["Against 87 measured barriers on flat faces, mostly of metals, r²SCAN+rVV10's median error is 26% (0.08 eV), more often too high than too low, which misses our mark of 20%. Between cases that share an adatom or a substrate and differ by over 0.1 eV, it has the right order in 169 of 186 pairs, with a mean error of 47% of the mean difference. The measurements have errors too, and those of different laboratories sometimes differ severalfold. On the 67 that all three have, the median errors are 25% in r²SCAN+rVV10, 26% in PBEsol and 19% in RPBE.", "Against 26 measured adsorption energies of metal atoms, nearly all on metals, r²SCAN+rVV10's median error is 26% (0.53 eV; always guessing the measured median gives 15%), and it binds too strongly in 21. That misses our mark of 10%.", "A harder search from other starts, begun on another potential, was made for 24 random cases of this sort. It changed none of 31 barriers by over 0.03 eV, and 2 more had a value in only one of the searches. Rearranged structures are only met by chance, and it met one over 0.1 eV below the usual search's lowest in 1 of those cases. In one its lowest site was 1.6 eV (20%) higher.", "In 15 random cases on flat metals, two more layers with a finer k-mesh and more vacuum changed barriers by a mean of 0.01 eV (2% of their mean size) and at most 0.03 eV, and adsorption energies by a mean of 0.04 eV (1% or less of their mean size) and at most 0.14 eV. In 1 case the larger cell gave no barrier. In one more the two cells' lowest sites were unlike structures, 2.8 eV apart.", "In 11 random cases on flat metals, a wider cell changed barriers by a mean of 0.01 eV (3% of their mean size) and at most 0.07 eV, and adsorption energies by a mean of 0.04 eV (1% of their mean size) and at most 0.11 eV. In one more the two cells' lowest sites were unlike structures, 1.1 eV apart."], "meanings": "An adsorption energy is from the clean slab and the free atom, and is negative where the atom binds. A barrier for hopping is the highest saddle on the lowest route that was found from the adatom's lowest site to a copy of it, less that site's energy. A structure counts as rearranged, and not as a site, if an atom of the slab has left its place, or if the adatom lies over 2 Å below where it would touch the slab from above (by covalent radii).", "doubts": ["Some of these results are doubtful; see the notes after them."], "energies_eV": {"barrier for hopping, in the easiest direction": {"PBEsol": 0.282, "r²SCAN+rVV10": 0.236, "RPBE": 0.319}, "adsorption energy": {"PBEsol": -3.916, "r²SCAN+rVV10": -3.789, "RPBE": -3.213}}, "agreement_between_methods": ["The barrier for hopping spans 0.083 eV among these 3 methods, or 30% of their mean size.", "The adsorption energy spans 0.703 eV among these 3 methods, or 19% of their mean size.", "They agree on the sign of each energy that more than one of them gives."], "rates_per_second": {"about": "At 25, 100, 250 and 400 °C, for crossing one copy of that saddle from the site that its barrier counts from, by transition-state theory with no tunnelling or recrossing. Every method takes PBEsol's prefactors, which treat the adatom alone, on a held slab, as a quantum harmonic oscillator. The prefactors haven't been checked against measurements, and an error of 0.1 eV in a barrier changes a rate 49-fold at 25 °C and 5.6-fold at 400 °C.", "hopping, in the easiest direction": {"prefactor": "6.0e12, 5.9e12, 5.8e12, 5.7e12 (from vibrations of 1.4, 5.3 and 7.9 THz at the site, and 1.9 and 5.5 THz across the saddle)", "PBEsol": "1.0e8, 9.1e8, 1.1e10, 4.4e10", "r²SCAN+rVV10": "6.2e8, 3.8e9, 3.1e10, 9.8e10", "RPBE": "2.4e7, 2.9e8, 4.9e9, 2.3e10", "fastest_over_slowest": "25, 13, 6.3, 4.2"}}, "routes_in_PBEsol": {"barrier for hopping, in the easiest direction": "Routes of this height span the whole plane. On the corrected potential one of them has 2 moves, of 2.3 and 2.3 Å, and advances by (-2.7, 0.0) Å."}, "sites_and_saddles_in_PBEsol": {"lowest site": {"place": "a short bridge, on a row", "nearest_neighbours_A": "2 Rh at 2.32", "height_over_the_clean_slab's_outermost_atom_A": 1.94, "most_displaced_atom_of_the_slab": "Rh, by 0.08 Å", "adatom's_Bader_charge_e": -0.38, "adatom's_Hirshfeld_moment_muB": 0.0, "change_in_the_work_function_eV": 0.15, "atoms_around_the_adatom_A": "Cl 0.00 0.00 0.00; Rh 1.37 -0.01 -1.87; Rh -1.37 -0.01 -1.87; Rh 0.00 1.88 -3.16; Rh 0.00 -1.91 -3.16; Rh 1.33 3.77 -1.95; Rh -1.34 3.77 -1.95; Rh 1.33 -3.80 -1.95; Rh -1.34 -3.80 -1.95; Rh 4.03 -0.01 -1.94; Rh -4.03 -0.01 -1.94"}, "saddle of the hop": {"energy_over_the_lowest_site_eV": 0.282, "place": "0.3 Å from a hollow of the trough", "nearest_neighbours_A": "1 Rh at 2.41, 1 Rh at 2.65, 1 Rh at 2.67, 1 Rh at 2.70", "height_over_the_clean_slab's_outermost_atom_A": 1.34, "most_displaced_atom_of_the_slab": "Rh, by 0.10 Å", "adatom's_Bader_charge_e": -0.42, "adatom's_Hirshfeld_moment_muB": 0.0, "change_in_the_work_function_eV": 0.03, "adatom's_rough_share_of_the_motion_along_the_path": 0.95, "atoms_around_the_adatom_A": "Cl 0.00 0.00 0.00; Rh 1.12 -1.69 -1.30; Rh -0.26 0.23 -2.63; Rh -1.61 -1.68 -1.30; Rh 1.08 2.10 -1.31; Rh -1.62 2.14 -1.33; Rh 2.43 0.22 -2.55; Rh -2.94 0.22 -2.54"}, "other site 1": {"energy_over_the_lowest_site_eV": 0.066, "place": "a long bridge, in the trough", "nearest_neighbours_A": "2 Rh at 2.38", "height_over_the_clean_slab's_outermost_atom_A": 1.59, "most_displaced_atom_of_the_slab": "Rh, by 0.10 Å", "adatom's_Bader_charge_e": -0.4, "adatom's_Hirshfeld_moment_muB": 0.0, "change_in_the_work_function_eV": 0.11, "atoms_around_the_adatom_A": "Cl 0.00 0.00 0.00; Rh 0.00 -1.83 -1.52; Rh 0.00 1.83 -1.52; Rh 1.36 0.00 -2.85; Rh -1.36 0.00 -2.85; Rh 2.70 -1.89 -1.60; Rh 2.70 1.89 -1.60; Rh -2.70 -1.89 -1.60; Rh -2.70 1.89 -1.60"}}, "in_the_other_searches": {"RPBE": {"lowest site": {"place": "a short bridge, on a row", "nearest_neighbours_A": "2 Rh at 2.39", "size_of_the_adatom's_moment_muB": 0.0}, "saddle of the easiest hop": {"place": "the site atop an atom", "nearest_neighbours_A": "1 Rh at 2.29", "size_of_the_adatom's_moment_muB": 0.0}}}, "clean_surface": {"work_function_eV": {"PBEsol": 4.78, "r²SCAN+rVV10": 4.71, "RPBE": 4.5}, "top_layer's_d_band_centre_from_the_Fermi_level_eV": {"PBEsol": {"Rh": -1.75}}, "largest_Hirshfeld_moment_of_an_atom_muB": {"PBEsol": 0.0, "r²SCAN+rVV10": 0.97, "RPBE": 0.0}}, "free_atom": {"moment_muB": {"PBEsol": 1.0, "r²SCAN+rVV10": 1.0, "RPBE": 1.0}}, "notes_on_the_results": {"doubts": ["The clean slab is magnetic in r²SCAN+rVV10 (up to 0.97 μB on an atom), but not in PBEsol and RPBE. That magnetism may be an error of the functional, which its values then carry."]}, "run_times": ["r²SCAN+rVV10 relaxation of a bulk metal in the DFT code (1 atoms): 9 s on 8 vCPUs (AMD EPYC).", "r²SCAN+rVV10 relaxation of a clean slab (84 atoms): 2,043 s on 16 vCPUs (AMD EPYC).", "PBEsol relaxation of a bulk metal in the DFT code (1 atoms): 8 s on 8 vCPUs (AMD EPYC).", "PBEsol relaxation of a clean slab, 2 runs (84 atoms): 88 to 456 s each on 16 vCPUs (AMD EPYC).", "search for sites and paths on the learned potential PET-MAD-S v1.6.0 (85 atoms): 60 s on 8 vCPUs (Intel Xeon).", "PBEsol single points that steer the search in the DFT code, 2 runs (85 atoms): 14 to 17 s each on one H100.", "search for sites and paths on the learned potential PET-OMAD-S v1.0.0, corrected to the DFT points so far, 5 runs (85 atoms): 169 to 327 s each on 8 vCPUs (AMD EPYC, Intel Xeon).", "PBEsol points that settle a minimum, and its search for lower states, in the DFT code, 2 runs (85 atoms): 32 to 37 s each on one H100.", "PBEsol points that settle a saddle, and its search for lower states, in the DFT code (85 atoms): 42 s on one H100.", "PBEsol single point of a clean slab, with the search for lower states, in the DFT code (84 atoms): 378 s on 16 vCPUs (AMD EPYC).", "PBEsol states of a free atom in the DFT code (1 atoms): 29 s on 8 vCPUs (AMD EPYC).", "PBEsol single points for the adatom's vibrations in the DFT code, 2 runs (85 atoms): 22 to 28 s each on one H100.", "r²SCAN+rVV10 single point of a clean slab, with the search for lower states, in the DFT code (84 atoms): 506 s on 16 vCPUs (AMD EPYC).", "r²SCAN+rVV10 states of a free atom in the DFT code (1 atoms): 175 s on 8 vCPUs (AMD EPYC).", "r²SCAN+rVV10 points that settle a minimum, and its search for lower states, in the DFT code, 2 runs (85 atoms): 41 to 43 s each on one H100.", "r²SCAN+rVV10 points that settle a saddle, and its search for lower states, in the DFT code (85 atoms): 58 s on one H100.", "RPBE relaxation of a bulk metal in the DFT code (1 atoms): 8 s on 8 vCPUs (AMD EPYC).", "RPBE relaxation of a clean slab, 2 runs (84 atoms): 84 to 387 s each on 16 vCPUs (AMD EPYC).", "RPBE single point of a clean slab, with the search for lower states, in the DFT code (84 atoms): 395 s on 16 vCPUs (AMD EPYC).", "RPBE states of a free atom in the DFT code (1 atoms): 31 s on 8 vCPUs (AMD EPYC).", "RPBE points that settle a minimum, and its search for lower states, in the DFT code, 2 runs (85 atoms): 34 to 44 s each on one H100.", "RPBE points that settle a saddle, and its search for lower states, in the DFT code, 3 runs (85 atoms): 21 to 59 s each on one H100.", "RPBE single points that steer the search in the DFT code, 2 runs (85 atoms): 10 to 21 s each on one H100."]}